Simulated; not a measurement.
{"formula": "BaTiO3", "space_group": "R3m", "property": "a dopant's or impurity's charge states, levels and formation energy", "of": {"defect": "Cl on O's site"}, "series": ["Guests on O's site in BaTiO3 (R3m)", "Cl on O's site in different crystals"], "results": {"r²SCAN": {"method": {"name": "r²SCAN supercell at one k-point, searched from several starting structures in PBEsol, corrected for its size, and set against HSE06's band edges, with the energies of the states that are stable or nearly so from a larger supercell of 130 atoms", "program": "VASP 6.6.1 for the supercells and the alignment of the band edges, and our DFT code for the host's permittivities, gap in HSE06 and competing phases, with our own scripts for the search, the relaxations and the size correction", "known_error": "As it's run here, 16 levels of single donors were 0.12 eV from measured ones on average, or 39% of their mean depth. It gave no value for 4 more, which may be the harder ones. The tests of the method as it's run here weren't blind: the calculation, and our rules for which values count, were refined after results on those cases had been seen, though nothing was fitted to them. With earlier builds and no larger supercell, a blind test missed our pass mark on 20 donors, whose depths were 0.15 eV from measured ones on average (75% of the mean depth). Formation energies were checked only for 8 interstitial 3d metals in Si, and were 0.43 eV (16%) from measured ones on average, and mostly too low.", "formation_energies": "They are VASP's, all lowered by 0.28 eV, which is our DFT code's difference from it on single points at a charge of +1, each with its own elements. That is because VASP's PAW files here are lighter."}, "values": {"host_band_gap_in_HSE06_eV": 3.96, "stable_charges": [1], "further_charges_may_be_stable": true, "transition_levels": [], "formation_energy_with_fermi_level_at_valence_band_top_eV": {"+1": -1.25}, "formation_energy_with_fermi_level_in_mid_gap_eV": 0.73, "growth_for_these_energies": {"favours_the_defect": "most", "chemical_potentials_from_elements_at_0_K_eV": {"Cl": -3.57, "O": -4.86}, "in_equilibrium_with": ["solid TiO from the Materials Project", "solid BaCl₂ from the Materials Project"]}}, "bader_charges": {"method": "Bader's partition of r²SCAN's density in our DFT code, on VASP's structures and spins, in units of e. They are usually much smaller than formal charges.", "by_the_cell's_charge": {"+1": {"guest": -0.72, "atom_that_it_replaces": -1.29, "nearest_neighbours": [{"element": "Ba", "count": 4, "mean_charge": 1.58, "in_the_perfect_crystal": 1.58}, {"element": "Ti", "count": 2, "mean_charge": 2.25, "in_the_perfect_crystal": 2.3}]}}}, "second_code": {"method": "Our DFT code repeated the stable states in r²SCAN as single points on VASP's structures and spins, with its own PAW files and its own energies of the elements. It then searched each for a lower electronic state, with the spin free and the atoms held. The structures, the band edges, any change in a larger supercell and any hydrogen-like estimate are taken from the first calculation, so those aren't checked. For a localised carrier only the closed shell at its structure was repeated, since its energy is taken from that.", "formation_energy_from_the_elements_in_mid_gap": {"dft_eV": 2.02, "difference_as_percent": -12.4}, "search_by_charge": {"+1": "It found no state more than 0.05 eV lower."}}}, "HSE06": {"method": {"name": "HSE06 supercell at one k-point, with the atoms relaxed from where r²SCAN left them after a search in PBEsol, and corrected for its size, with r²SCAN's changes of energy in a larger supercell of 130 atoms", "program": "Our DFT code, after the semilocal runs in VASP 6.6.1, with our own scripts for the search, the relaxations and the size correction", "known_error": "As it's run here, 19 levels of single donors were 0.10 eV from measured ones on average, or 32% of their mean depth. It gave no value for 1 more, which may be the harder ones. The tests of the method as it's run here weren't blind: the calculation, and our rules for which values count, were refined after results on those cases had been seen, though nothing was fitted to them. With an earlier build of VASP, no larger supercell and the atoms held, a blind test missed our pass mark on 20 donors, whose depths were 0.13 eV from measured ones on average (59% of the mean depth)."}, "values": {"host_band_gap_eV": 4.16, "stable_charges": null, "transition_levels": [{"charges": "+1/0", "above_valence_band_eV": null, "below_conduction_band_eV": null}]}}, "DD-RSH-CAM": {"method": {"name": "DD-RSH-CAM supercell at one k-point, with the atoms relaxed from where r²SCAN left them after a search in PBEsol, and corrected for its size, with r²SCAN's changes of energy in a larger supercell of 130 atoms", "program": "Our DFT code, after the semilocal runs in VASP 6.6.1, with our own scripts for the search, the relaxations and the size correction", "known_error": "As it's run here, 20 levels of single donors were 0.15 eV from measured ones on average, or 50% of their mean depth, and mostly too deep. The tests of the method as it's run here weren't blind: the calculation, and our rules for which values count, were refined after results on those cases had been seen, though nothing was fitted to them. With an earlier build of VASP, no larger supercell and the atoms held, a blind test missed our pass mark on 17 donors, whose depths were 0.19 eV from measured ones on average (79% of the mean depth)."}, "values": {"host_band_gap_eV": 5.19, "stable_charges": null, "transition_levels": [{"charges": "+1/0", "above_valence_band_eV": null, "below_conduction_band_eV": null}]}}}, "formation_energy_from_the_elements_in_mid_gap": {"about": "The guest comes from its element at 0 K, and any atom that it replaces returns to its own, so no compound limits their chemical potentials. The Fermi level is in the middle of HSE06's gap, and each method has its own lowest charge there. The elements have r²SCAN's structures and magnetic orders in each method, but for weak moments and moves worth under 0.05 eV, and any change that r²SCAN found in a larger supercell is added in each. Unless it's noted otherwise, the r²SCAN and rev-vdW-DF2 values are VASP's, shifted by our DFT code's difference from it on single points in r²SCAN. The HSE06 value comes from the same code and supercells as its levels, with no dispersion forces. The rev-vdW-DF2 value comes from single points in VASP on r²SCAN's structures and spins, at each charge within 0.5 eV of the lowest in r²SCAN. HSE06's and rev-vdW-DF2's formation energies haven't been checked against measurements. The shift of VASP's values is 0.28 eV downwards.", "r²SCAN": {"program": "VASP, shifted towards our DFT code", "charge": 1, "energy_eV": 2.02}, "HSE06": {"program": "our DFT code", "charge": 1, "energy_eV": 1.98, "by_charge_with_fermi_level_at_valence_band_top_eV": {"+1": -0.1}}, "rev-vdW-DF2": {"program": "VASP, shifted towards our DFT code", "charge": 1, "energy_eV": 2.03}, "agreement": {"on_the_sign": "they agree", "spread_eV": 0.05, "spread_as_percent_of_the_mean_size": 2}}, "explaining_quantities": {"about": "These are for the first supercell, and the charges that came out stable, except those whose energy is only an estimate. Each functional relaxes from the last one's structure, and stops once it's predicted to gain under 8 meV more (16 in r²SCAN, after its first step), so distances may be a few hundredths of an Å off its own minimum, or still the last one's. One k-point can split bonds that should be equal, by as much as 6% for a soft centre in a narrow gap, and so a splitting of that size doesn't show a real distortion. A guest's move off its site may be false too. Orbitals are Kohn–Sham ones at the supercell's one k-point, which misses the band edges, and count from that functional's own valence-band top with no correction for the cell's charge, so they aren't transition levels. The nearest atoms needn't all be bonded.", "host_band_edges_on_r²SCAN's_structure_with_the_mean_potentials_aligned": {"r²SCAN": {"valence_band_top_eV": 0.0, "conduction_band_bottom_eV": 2.83}, "HSE06": {"valence_band_top_eV": -0.73, "conduction_band_bottom_eV": 3.23}}, "host_static_permittivity_in_r²SCAN_principal_values": [23.8, 46.5, 46.5], "r²SCAN": {"moments_and_shares": "within VASP's atomic spheres", "nearest_atoms_of_the_replaced_atom_Å": {"Ti": [1.89, 2.14]}, "by_charge": {"+1": {"no_atom_moved_in_this_functional": true, "nearest_atoms_Å": {"Ti": [2.34, 2.35], "O": [2.88, 2.89, 2.89, 2.9, 2.9, 2.9, 2.9, 2.91], "Ba": [2.9]}, "guest_off_its_site_Å": 0.05, "largest_move_of_a_host_atom_Å": 0.41, "the_cell's_moment_μB": 0, "highest_filled_orbital": {"eV": -0.16, "percent_on_the_guest": 0}, "lowest_empty_orbital": {"eV": 2.76, "percent_on_the_guest": 0}}, "0": {"is_settled": false, "nearest_atoms_Å": {"Ti": [2.33, 2.35], "O": [2.89, 2.89, 2.9, 2.9, 2.9, 2.91]}, "guest_off_its_site_Å": 0.03, "largest_move_of_a_host_atom_Å": 0.41, "percent_of_the_trapped_carrier_on_the_guest": 0}}}, "HSE06": {"moments_and_shares": "Hirshfeld's and Voronoi's, in our DFT code", "nearest_atoms_of_the_replaced_atom_Å": {"Ti": [1.85, 2.19]}, "by_charge": {"+1": {"is_settled": false, "nearest_atoms_Å": {"Ti": [2.36, 2.37], "Ba": [2.88], "O": [2.9, 2.9, 2.9, 2.91, 2.91, 2.91, 2.91, 2.91]}, "guest_off_its_site_Å": 0.06, "largest_move_of_a_host_atom_Å": 0.45, "the_cell's_moment_μB": 0, "highest_filled_orbital": {"eV": -0.2, "percent_on_the_guest": 0}, "lowest_empty_orbital": {"eV": 4.16, "percent_on_the_guest": 1}}, "0": {"is_settled": false, "nearest_atoms_Å": {"Ti": [2.34, 2.37], "O": [2.89, 2.9, 2.91, 2.91, 2.92], "Ba": [2.91]}, "guest_off_its_site_Å": 0.05, "largest_move_of_a_host_atom_Å": 0.45, "the_cell's_moment_μB": 1, "moment_on_the_guest_μB": 0.01, "highest_filled_orbital": {"eV": 2.61, "percent_on_the_guest": 1}, "lowest_empty_orbital": {"eV": 4.2, "percent_on_the_guest": 1}}}}, "DD-RSH-CAM": {"moments_and_shares": "Hirshfeld's and Voronoi's, in our DFT code", "nearest_atoms_of_the_replaced_atom_Å": {"Ti": [1.84, 2.2]}, "by_charge": {"+1": {"is_settled": false, "nearest_atoms_Å": {"Ti": [2.36, 2.38], "Ba": [2.88, 2.95], "O": [2.9, 2.91, 2.91, 2.91, 2.91, 2.91, 2.91, 2.92]}, "guest_off_its_site_Å": 0.07, "largest_move_of_a_host_atom_Å": 0.46, "the_cell's_moment_μB": 0, "highest_filled_orbital": {"eV": -0.21, "percent_on_the_guest": 0}, "lowest_empty_orbital": {"eV": 5.18, "percent_on_the_guest": 1}}, "0": {"is_settled": false, "nearest_atoms_Å": {"Ti": [2.35, 2.38], "Ba": [2.9], "O": [2.9, 2.91, 2.91, 2.93]}, "guest_off_its_site_Å": 0.05, "largest_move_of_a_host_atom_Å": 0.46, "the_cell's_moment_μB": 1, "moment_on_the_guest_μB": 0.01, "highest_filled_orbital": {"eV": 2.03, "percent_on_the_guest": 0}, "lowest_empty_orbital": {"eV": 5.23, "percent_on_the_guest": 1}}}}}, "structure": {"host": {"relaxed_in": "r²SCAN", "relaxed_by": "our DFT code", "cell": {"a": 5.68, "c": 6.994}, "sites": [["Ba", "3a", 0, 0, 0], ["Ti", "3a", 0, 0, 0.4865], ["O", "9b", 0.1634, 0.8366, 0.3496]], "starting_structure": "a measured one from the Crystallography Open Database"}, "defect_in_r²SCAN": {"supercell_vectors_Å": [[-5.68, 6.558, -4.663], [2.84, 8.198, 4.663], [5.68, 6.558, -4.663]], "the_16_nearest_atoms_from_the_guest_by_charge_Å": {"+1": [["Ti", -1.75, 1.0, 1.19], ["Ti", 1.58, -0.9, -1.5], ["O", -1.48, -0.8, 2.34], ["O", 2.89, -0.02, -0.06], ["O", -0.04, 1.69, 2.35], ["Ba", 1.49, -0.84, 2.34], ["O", -2.9, 0.08, 0.05], ["O", -1.5, 2.48, 0.05], ["O", 1.48, -2.5, -0.06], ["O", 0.1, -1.65, -2.39], ["O", 1.49, 0.76, -2.38], ["Ba", -1.5, -2.53, -0.11], ["Ba", 1.45, 2.56, -0.1], ["Ba", -1.48, 0.85, -2.46], ["O", -0.03, -3.22, 2.27], ["O", 2.77, 1.65, 2.29]], "0, not settled": [["Ti", -1.69, 0.96, 1.28], ["Ti", 1.59, -0.92, -1.46], ["O", 1.49, 0.74, -2.36], ["O", 2.89, -0.03, -0.05], ["O", 0.09, -1.67, -2.37], ["O", 1.47, -2.5, -0.05], ["O", -0.04, 1.69, 2.36], ["O", -1.49, -0.82, 2.35], ["Ba", 1.5, -0.86, 2.35], ["O", -2.93, 0.02, -0.01], ["O", -1.5, 2.53, -0.01], ["Ba", -1.49, -2.54, -0.08], ["Ba", 1.48, 2.55, -0.08], ["Ba", -1.47, 0.84, -2.45], ["O", -0.01, -3.24, 2.28], ["O", 2.78, 1.64, 2.3]]}}}, "notes": {"on all the methods": ["Charges from +1 to −1 were calculated, in a supercell of 60 atoms whose images lie 9.8 Å apart. There, at one mean-value k-point, away from Γ, VASP relaxed 14 defect structures with PBEsol, and then, with r²SCAN, the best at each charge that the defect held. A relaxation stops, often at its first step in the second functional, once it is predicted to gain under 4 meV more in the first or 8 meV in the second (16 after its first step), and that gain is counted. One that runs out of steps may have up to 50 meV left. The size correction (after Kumagai and Oba) uses a static permittivity of 24 to 47 by axis. Of the structures in PBEsol, 4 began from random distortions, at a charge of +1. Where PBEsol left other forms near the best there, the lowest few were relaxed in r²SCAN too. That stage found no clearly lower state that is counted.", "At a charge of −1 the extra electrons spread widely from each of the search's usual starting structures that settled in PBEsol, whose conduction band lies too low. So four distorted starting structures were relaxed again at a k-point where that band lies 0.08 eV higher. None gave a settled structure with those electrons localised in the gap. A DX centre isn't ruled out.", "Only the nearest neighbours are listed, so longer bonds may be left out.", "Every value leaves out spin–orbit coupling, which in r²SCAN hardly changes the host's gap.", "The host was relaxed with its symmetry kept. On a coarser k-mesh that both codes took, VASP's gap with the supercell's PAW files differs from our DFT code's in HSE06 by −0.079 eV (−2.0%), and in DD-RSH-CAM by −0.089 eV (−1.8%). The conduction-band bottom is set by our DFT code's gap, so depths below it from VASP's cells would change by as much against VASP's own.", "DD-RSH-CAM's share of exact exchange comes from the electronic permittivity in r²SCAN, and wasn't made self-consistent. Fitted to the screening in the random-phase approximation on r²SCAN's bands, its inverse range is 1.46 Å⁻¹.", "The search can still miss a lower structure. In 91 settled defects of a random sample, twelve further random starting structures at each charge that they held lowered the least energy at some Fermi level by over 0.1 eV in 11, in r²SCAN's first supercell. The median of those falls was 0.4 eV (17% of the gap), and the largest 1.9 eV. Counting unstable charges too, 27 of 424 states fell by over 0.1 eV. This record's values include no such further random structures.", "To scale any error here, 0.1 eV is 2.5% of this crystal's gap in HSE06. The tests and other runs of ours that the methods' notes cite mostly used earlier builds of the programs."], "on r²SCAN": ["Aligned by the mean electrostatic potential, HSE06's valence-band top lies 0.73 eV below r²SCAN's, and its conduction-band bottom 0.41 eV above r²SCAN's, whose gap is 2.83 eV with the supercell's settings. Unless it is said below, a deep level stays put while those edges move, so its depth changes by that edge's shift.", "With r²SCAN, VASP also relaxed the states that are stable or nearly so in a larger supercell, of 130 atoms whose images lie 12.7 Å apart, and corrected them likewise. That changed their energies by −0.02 eV at +1 and +0.04 eV at 0 with the electron trapped. The results include those changes, while the structures and the relaxation that follows a capture are the first cell's. Any other charge takes the change of the nearest one that was repeated without a trapped carrier. Counting from the valence-band top, the first cell alone gave (+1/0) at 3.64 eV. Not all of that is settled.", "It isn't known whether the defect can turn negative.", "At a charge of +1, it has 2 Ti at 2.35 Å and 4 Ba at 2.90 to 2.99 Å, where O had 2 Ti at 1.87 to 2.16 Å and 4 Ba at 2.78 to 2.93 Å. At a charge of 0 the defect has the localised electron. 54% of its orbital is on one Ti, with 15% in all on two more Ti nearby. The first Ti's 5 bonds to O, of 1.81 to 2.17 Å, change by between −0.07 and +0.16 Å, and its bond to Cl, of 2.34 Å, shortens by 0.01 Å.", "The following capture's numbers are only for information, and aren't settled, since the energy of one of its two charges isn't. At a charge of 0 the defect can capture a hole from the valence-band top, which frees 3.70 eV. The atoms then move, by 1.5 amu^½ Å in mass-weighted distance, and give 0.64 eV to phonons, so the emission peaks at 3.06 eV. Of that relaxation, 0.31 eV is the correction for the cell's size, mostly for the ions' polarisation beyond it. The motion and its forces are only those within the cell. By the forces that set off that motion, the phonons' mean energy is 66 meV, and so the Huang–Rhys factor is 9.8. That makes the band 0.48 eV wide at half its height in the cold, and 0.52 eV at 300 K. The two states' parabolas cross 3.7 eV up, which is the classical barrier to capture without light. Any error in HSE06's gap passes into these energies.", "An electron traps itself beside it by 0.26 eV, and in the perfect crystal by 0.26 eV, so the defect hardly binds it, and the energy and levels at a charge of 0 aren't counted.", "These numbers aren't settled, and are only for information. With the Fermi level at the valence-band top, the formation energy came out at 2.45 eV at a charge of 0. A localised carrier's energy is from an orbital of the distorted cell without it, and moves with its band edge from r²SCAN to HSE06. Counted from the valence-band top, the runs put the level (+1/0) at 3.70 eV.", "Cl₂ and O₂ are taken as no richer than at 1000 K and 1 bar, and all else is at 0 K. With the Fermi level less than 1.25 eV above the valence-band top its energy is below zero, so it would form until it had pushed the Fermi level back.", "In such a compound of Ti, HSE06's gap may be too wide as well as too narrow, and the levels' depths err with it. The edges' error also passes into the formation energies of charged states, and of those with a shallow or localised carrier.", "The chemical potentials rest on energies at 0 K in r²SCAN, by our DFT code, of the elements, the host and any competing phases, each relaxed within its symmetry and searched for lower magnetic states in small cells. Those phases were picked from lists of known and predicted crystals by earlier calculations and learned potentials' estimates, so one may have been missed. Unmeasured cells that seem to be only the host with a little of the guest weren't counted.", "The formation energy depends only on the difference between the two chemical potentials, and other pairs may give the same."], "on HSE06": ["Our DFT code then relaxed the perfect cell and two of the defect's structures in HSE06, on the same lattice. The perfect cell's atoms moved by up to 0.04 Å, which gained 0.23 eV, and the defect's structures were given the same moves beforehand. The valence-band top and the gap of 4.16 eV are HSE06's by our DFT code for the crystal's own cell, whose atoms were relaxed likewise, but on a k-mesh and with its symmetry kept. That widened the gap by 0.20 eV.", "The study in r²SCAN has these doubts. An electron traps itself beside it by 0.26 eV, and in the perfect crystal by 0.26 eV, so the defect hardly binds it, and the energy and levels at a charge of 0 aren't counted. The hybrid started only from its structures, so a level beside a charge of 0 isn't settled here either.", "At each structure's end our DFT code searched for a lower electronic state, with the net spin free. The atoms were held in that search, so it can miss a state that is lower only once they have moved. For the states that count it found none more than 0.03 eV lower.", "With r²SCAN, VASP also relaxed the states that are stable or nearly so in a larger supercell, of 130 atoms whose images lie 12.7 Å apart, and corrected them likewise. That changed their energies by −0.02 eV at +1 and +0.04 eV at 0. HSE06 wasn't run in that cell, and its energies at those charges are given the same changes. Any other charge takes the change of the nearest one that was repeated without a trapped carrier. Where its own electron is spread and not trapped, that state takes the change of the one without it.", "As the Fermi level rises through the gap, the defect's charge seems to go from +1 to 0. (+1/0) isn't settled, and came out 3.74 eV above the valence-band top and 0.42 eV below the conduction-band bottom. No negative state was found to be stable in the gap (but no starting structure put a second electron into the first one's distortion).", "Counting from the valence-band top, the study from r²SCAN's energies, in HSE06's gap of 3.96 eV on r²SCAN's structure, has (+1/0) at 3.70 eV. That study's energy at a charge of 0 isn't plain r²SCAN's, whose self-interaction tends to spread a carrier. The trapped electron's energy is taken from its orbital, as calculated in the same structure without that carrier. Not all of that study's levels are settled.", "At a charge of +1, it has 2 Ti at 2.37 Å and 4 Ba at 2.88 to 3.02 Å, where O had 2 Ti at 1.83 to 2.21 Å and 4 Ba at 2.75 to 2.96 Å. At a charge of 0, with one unpaired electron and 77% of the atoms' spin on one Ti, it has 2 Ti at 2.34 to 2.37 Å and 4 Ba at 2.91 to 3.01 Å, where O had 2 Ti at 1.83 to 2.21 Å and 4 Ba at 2.75 to 2.96 Å.", "The defect's own relaxation in HSE06 gained 0.07 eV at +1 and 0.13 eV at 0.", "The following capture's numbers are only for information, and aren't settled, since its level isn't. At a charge of 0 the defect can capture a hole from the valence-band top, which frees 3.74 eV. The atoms then move, by 1.7 amu^½ Å in mass-weighted distance, and give 1.13 eV to phonons, so the emission peaks at 2.61 eV. Of that relaxation, 0.34 eV is the correction for the cell's size, mostly for the ions' polarisation beyond it. The motion and its forces are only those within the cell. By the forces that set off that motion, the phonons' mean energy is 75 meV, and so the Huang–Rhys factor is 15. That makes the band 0.69 eV wide at half its height in the cold, and 0.72 eV at 300 K. The two states' parabolas cross 1.5 eV up, which is the classical barrier to capture without light. Any error in HSE06's gap passes into these energies.", "In such a compound of Ti, HSE06's gap may be too wide as well as too narrow, and the levels' depths err with it."], "on DD-RSH-CAM": ["Our DFT code then relaxed the perfect cell and two of the defect's structures in DD-RSH-CAM, on the same lattice. The perfect cell's atoms moved by up to 0.04 Å, which gained 0.33 eV, and the defect's structures were given the same moves beforehand. The valence-band top and the gap of 5.19 eV are DD-RSH-CAM's by our DFT code for the crystal's own cell, whose atoms were relaxed likewise, but on a k-mesh and with its symmetry kept. That widened the gap by 0.26 eV. DD-RSH-CAM's share of exact exchange falls from 100% at short range to 19% at long range, which is the inverse of the crystal's electronic permittivity, and is half way between at 0.3 Å. Where a band edge is made of d levels whose shell isn't full, DD-RSH-CAM's gap can be far too wide: by 1 to 3 eV in the monoxides from MnO to NiO (Liu et al., 2020, J. Phys.: Condens. Matter 32, 015502). In our tests it is 0.7 eV too wide in TiO₂, whose shell is empty, and in LiCoO₂, whose cobalt has no moment, it is 6.5 eV where HSE06 gives 4.2.", "The study in r²SCAN has these doubts. An electron traps itself beside it by 0.26 eV, and in the perfect crystal by 0.26 eV, so the defect hardly binds it, and the energy and levels at a charge of 0 aren't counted. The hybrid started only from its structures, so a level beside a charge of 0 isn't settled here either.", "At each structure's end our DFT code searched for a lower electronic state, with the net spin free. The atoms were held in that search, so it can miss a state that is lower only once they have moved. For the states that count it found none more than 0.03 eV lower.", "With r²SCAN, VASP also relaxed the states that are stable or nearly so in a larger supercell, of 130 atoms whose images lie 12.7 Å apart, and corrected them likewise. That changed their energies by −0.02 eV at +1 and +0.04 eV at 0. DD-RSH-CAM wasn't run in that cell, and its energies at those charges are given the same changes. Any other charge takes the change of the nearest one that was repeated without a trapped carrier. Where its own electron is spread and not trapped, that state takes the change of the one without it.", "As the Fermi level rises through the gap, the defect's charge seems to go from +1 to 0. (+1/0) isn't settled, and came out 4.06 eV above the valence-band top and 1.14 eV below the conduction-band bottom. No negative state was found to be stable in the gap (but no starting structure put a second electron into the first one's distortion).", "Counting from the valence-band top, the study from r²SCAN's energies, in HSE06's gap of 4.0 eV, has (+1/0) at 3.70 eV. That puts (+1/0) 0.25 eV below HSE06's conduction-band bottom. That study's energy at a charge of 0 isn't plain r²SCAN's, whose self-interaction tends to spread a carrier. The trapped electron's energy is taken from its orbital, as calculated in the same structure without that carrier. Not all of that study's levels are settled.", "At a charge of +1, it has 2 Ti at 2.37 Å and 4 Ba at 2.88 to 3.02 Å, where O had 2 Ti at 1.82 to 2.22 Å and 4 Ba at 2.75 to 2.96 Å. At a charge of 0, with one unpaired electron and 83% of the atoms' spin on one Ti, it has 2 Ti at 2.35 to 2.38 Å and 4 Ba at 2.90 to 3.00 Å, where O had 2 Ti at 1.82 to 2.22 Å and 4 Ba at 2.75 to 2.96 Å.", "The defect's own relaxation in DD-RSH-CAM gained 0.09 eV at +1 and 0.25 eV at 0.", "The following capture's numbers are only for information, and aren't settled, since its level isn't. At a charge of 0 the defect can capture a hole from the valence-band top, which frees 4.06 eV. The atoms then move, by 1.9 amu^½ Å in mass-weighted distance, and give 1.35 eV to phonons, so the emission peaks at 2.71 eV. Of that relaxation, 0.35 eV is the correction for the cell's size, mostly for the ions' polarisation beyond it. The motion and its forces are only those within the cell. By the forces that set off that motion, the phonons' mean energy is 77 meV, and so the Huang–Rhys factor is 18. That makes the band 0.76 eV wide at half its height in the cold, and 0.80 eV at 300 K. The two states' parabolas cross 1.4 eV up, which is the classical barrier to capture without light. Any error in DD-RSH-CAM's gap passes into these energies."]}, "run_times": ["HSE06 single point, with a search for lower states, in our DFT code, 2 runs (60 atoms): 153 to 247 s each on 8 vCPUs (AMD EPYC).", "HSE06 relaxation, with a search for lower states, in our DFT code, 3 runs (60 atoms): 240 to 1,743 s each on 8 vCPUs (AMD EPYC).", "HSE06 band edges of the host in our DFT code (5 atoms): 7 s on 16 vCPUs (AMD EPYC).", "HSE06 relaxation of the host's own cell in our DFT code (5 atoms): 13 s on 8 vCPUs (AMD EPYC).", "HSE06 band edges of the host in our DFT code (5 atoms): 16 s on 8 vCPUs (Intel Xeon).", "DD-RSH-CAM single point, with a search for lower states, in our DFT code, 2 runs (60 atoms): 150 to 341 s each on 8 vCPUs (AMD EPYC).", "DD-RSH-CAM relaxation, with a search for lower states, in our DFT code, 3 runs (60 atoms): 403 to 2,620 s each on 8 vCPUs (AMD EPYC).", "DD-RSH-CAM band edges of the host in our DFT code (5 atoms): 13 s on 16 vCPUs (AMD EPYC).", "DD-RSH-CAM relaxation of the host's own cell in our DFT code (5 atoms): 23 s on 8 vCPUs (AMD EPYC).", "DD-RSH-CAM band edges of the host in our DFT code (5 atoms): 83 s on 8 vCPUs (Intel Xeon).", "HSE06 single point of a reference in our DFT code, 2 runs (2 atoms): 6 to 10 s each on 8 vCPUs (AMD EPYC).", "r²SCAN single point, with a search for lower states, in our DFT code, 3 runs (60 atoms): 25 to 61 s each on 8 vCPUs (AMD EPYC).", "r²SCAN single point of a reference in our DFT code, 2 runs (2 atoms): 4 to 9 s each on 8 vCPUs (AMD EPYC)."]}